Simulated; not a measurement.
{"formula": "Co2BeGe", "space_group": "Fm-3m", "property": "orbital make-up of the electronic states", "method": {"name": "r²SCAN, with Löwdin's projections of the states", "program": "our DFT code", "known_error": "In our tests on 61 crystals, our DFT code and VASP agreed within 0.05 eV on a centre and 1 point on a share nine times in ten, but another choice of orbitals often changes a share by 10 to 60% of itself, and typically moves a centre by 0.1 eV, or by 0.3 for an early metal's d and 0.7 for a metal's p."}, "notes": ["Our DFT code projects the states on free atoms' orbitals, made orthogonal by Löwdin's method, and our own script averages over energy, so counts and shares are approximate.", "A shell's centre is the mean energy of the middle 80% of its filled states, over all its element's atoms, and its marks are the means around their 10% and 90% points. Its count includes its share of the bonds, so a formally empty shell has one too.", "Energies are from the Fermi level, and states are counted down to −12 eV, or −17 for Ge 4s and Ge 4p. A shell may have gaps between its marks, so its centre is a mean and needn't be a level. Weight in a distant band can pull a mark far out, and the centre too.", "Densities of states are of both spins, and are converged to about 5%, except beside narrow peaks and in dips. Those at the Fermi level are averaged over about 0.1 eV, so beside a steep edge they take in its tail.", "The rest of the states lies in shells that aren't named, such as most elements' outer s, or in no orbital, as between the atoms. Most metals' empty p shells aren't projected on, so their neighbours' counts and shares take in part of that weight.", "The remaining notes are on the crystal's structure and ground state.", "r²SCAN can give a metal moments that are too large, or that the real one lacks, and can choose the wrong order."], "caution": "The crystal's structure or ground state is in some doubt; see the notes after the results.", "structure": {"cell": {"a": 5.453}, "sites": [["Co", "8c", 0.25, 0.25, 0.25], ["Be", "4a", 0, 0, 0], ["Ge", "4b", 0.5, 0.5, 0.5]], "relaxed_in": "r²SCAN", "starting_structure": "a calculated one from the Materials Project"}, "values": {"filled_shells": {"Co 3d": {"electrons_per_atom": 8.0, "centre_eV": -2.1, "lower_mark_eV": -4.5, "upper_mark_eV": -0.9}, "Ge 4s": {"electrons_per_atom": 1.2, "centre_eV": -10.51, "lower_mark_eV": -12.2, "upper_mark_eV": -6.5}, "Ge 4p": {"electrons_per_atom": 2.8, "centre_eV": -5.23, "lower_mark_eV": -7.6, "upper_mark_eV": -2.5}}, "states_at_the_fermi_level_per_eV_per_atom": 0.29, "mean_states_per_eV_per_atom_in_ranges_from_the_fermi_level": {"−1.5 to 0 eV": 0.99, "−0.3 to 0 eV": 0.34, "0 to 0.3 eV": 0.26, "0 to 1.5 eV": 0.46}, "shares_at_the_fermi_level_percent": {"Co 3d": 76, "Ge 4p": 10, "Ge 4s": 1, "the rest": 14}, "states_at_the_fermi_level_per_eV_per_atom_of_its_element": {"Co 3d": 0.44, "Ge 4s": 0.008, "Ge 4p": 0.11}}, "ground_state": {"method": "r²SCAN", "program": "our DFT code", "energy_above_hull_meV_per_atom": 0, "magnetic_order": "antiferromagnetic"}, "notes_on_the_results": {"notes": ["Within 1.5 eV of the Fermi level the density of states, per eV and atom and averaged over about 0.1 eV, is highest (2.02) at the lower end of that range. Within 1.5 eV of the Fermi level it is lowest (0.25) at +0.20 eV.", "The remaining notes are on the crystal's structure and ground state.", "In its magnetic order, a distortion strains the crystal by up to 1.3%, which is averaged out in the structure that is given."]}, "run_times": {"this_property": ["Our DFT code, r²SCAN single point with density of states (8 atoms, 567 k-points, 3,468-point k-mesh for the density of states, spin-polarised): 25 s on 16 vCPUs (Intel Xeon)."]}}